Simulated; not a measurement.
{"formula": "Rb2Zn(SeO4)2·6H2O", "space_group": "P2_1/c", "property": "relaxed structure and formation energy", "method": {"name": "r²SCAN", "program": "dft", "known_error": "On oxides and halides in our tests, it missed measured formation enthalpies by 0.07 eV per atom and volumes by 1% on average. Its competing phases and elements may have used any of our builds. Put on one zero, their energies agreed within 0.13 meV per atom in nine of ten, but about one magnetic run in fifty ended in another state."}, "notes": ["The hull is built from a list of measured and predicted phases of these elements, in the same method. Most of those were relaxed by a learned potential and then loosely by DFT, which in a few left the potential's cell as it was.", "The formation energy leaves out zero-point energy, which matters with so much hydrogen.", "A label such as H1 counts that element's sites, in the structure's order.", "Our list of phases has no other structure of this formula, so none was compared.", "The gap in r²SCAN is typically 20 to 30% too narrow, by our tests."], "structure": {"cell": {"a": 6.368, "b": 12.566, "c": 9.297, "beta": 105.01}, "sites": [["Rb", "4e", 0.344, 0.1554, 0.6349], ["Zn", "2a", 0, 0, 0], ["H", "4e", -0.0026, 0.184, 0.8531], ["H", "4e", 0.0721, 0.5949, 0.7684], ["H", "4e", 0.0948, 0.1257, 0.2424], ["H", "4e", 0.3151, 0.0895, 0.2075], ["H", "4e", 0.334, 0.5561, 0.4029], ["H", "4e", 0.3231, 0.6385, 0.5266], ["Se", "4e", 0.2691, 0.6369, 0.0946], ["O", "4e", 0.0264, 0.1099, 0.8303], ["O", "4e", 0.0368, 0.6793, 0.1227], ["O", "4e", 0.1646, 0.112, 0.1619], ["O", "4e", 0.2268, 0.565, 0.9423], ["O", "4e", 0.2926, 0.5636, 0.4972], ["O", "4e", 0.4008, 0.5626, 0.2357], ["O", "4e", 0.4243, 0.7399, 0.0831]], "relaxed_in": "r²SCAN", "before_relaxation": {"source": "a measured one from the Crystallography Open Database", "space_group": "P2_1/c", "cell": {"a": 6.36, "b": 12.626, "c": 9.352, "beta": 105.19}, "sites": [["Rb", "4e", 0.3438, 0.155, 0.6344], ["Zn", "2a", 0, 0, 0], ["H", "4e", 0, 0.171, 0.851], ["H", "4e", 0.066, 0.594, 0.755], ["H", "4e", 0.111, 0.12, 0.221], ["H", "4e", 0.31, 0.091, 0.209], ["H", "4e", 0.329, 0.561, 0.432], ["H", "4e", 0.329, 0.621, 0.522], ["Se", "4e", 0.2668, 0.6381, 0.0936], ["O", "4e", 0.0274, 0.1091, 0.8328], ["O", "4e", 0.0375, 0.6809, 0.1215], ["O", "4e", 0.1644, 0.11, 0.1629], ["O", "4e", 0.2231, 0.569, 0.9416], ["O", "4e", 0.2931, 0.5643, 0.4971], ["O", "4e", 0.3958, 0.5632, 0.2323], ["O", "4e", 0.4242, 0.7391, 0.0852]]}}, "values": {"formation_energy_eV_per_atom": -1.176, "energy_above_hull_meV_per_atom": 0, "cohesive_energy_eV_per_atom": 3.62, "band_gap_eV": 4.6, "gap_is_direct": false, "least_direct_gap_eV": 4.69, "density_g_per_cm3": 2.91, "volume_Å3_per_atom": 11.59, "magnetic_order": "none", "dimensions_of_bonding": 3, "is_polar": false, "nearest_neighbours_Å": {"H–O": 0.98, "Se–O": 1.64, "Zn–O": 2.03, "Rb–O": 2.89}, "neighbours": {"Rb": "8 O at 2.89 to 3.28 Å [2 more O at 3.70 to 3.78 Å]", "Zn": "6 O (2 at 2.03, 2 at 2.13 and 2 at 2.14 Å) [ZnO₆ octahedron]", "H1, H3 and H4": "1 O at 0.98 Å, facing 1 O at 1.75 to 1.81 Å (O–H···O 168 to 173°)", "H2, H5 and H6": "1 O at 0.98 to 0.99 Å, facing 1 O at 1.69 to 1.72 Å (O–H···O 169 to 176°)", "Se": "4 O (1 at 1.64 and 3 at 1.65 Å) [SeO₄ tetrahedron]", "O1 and O3": "2 H at 0.98 to 0.99 Å (106 to 108° apart), 1 Zn at 2.13 to 2.14 Å and 1 Rb at 3.10 to 3.17 Å", "O2 and O6": "1 Se at 1.65 Å and 1 Rb at 2.89 to 2.95 Å", "O4 and O7": "1 Se at 1.64 to 1.65 Å and 2 Rb at 2.96 to 3.28 Å", "O5": "2 H at 0.98 Å (105° apart) and 1 Zn at 2.03 Å"}, "shortest_distances_of_other_pairs_Å": {"Rb–Se": 3.66}, "lowest_mixture_of_other_formulas": [{"formula": "ZnSeO4·6H2O", "space_group": "P4_12_12", "share_of_atoms": 0.774, "formation_energy_eV_per_atom": -1.054, "structure_is_from": "the Materials Project"}, {"formula": "Rb2SeO4", "space_group": "Pnma", "share_of_atoms": 0.226, "formation_energy_eV_per_atom": -1.547, "structure_is_from": "the Materials Project"}], "energy_above_that_mixture_meV_per_atom": -11}, "measured": ["Measured at an unlisted temperature: a = 6.360 Å, b = 12.626 Å, c = 9.352 Å and β = 105.19° (Euler et al., Zeitschrift für Kristallographie - New Crystal Structures 218, 265, 2003; COD 8100409). The relaxed volume is 0.8% smaller. In the measured cell, the relaxed fractional coordinates put every atom but H within 0.06 Å of its measured place, and every H within 0.29 Å. A measured place of H is often rough, above all where it was found with X-rays, which hardly see H and put it too near the atom that it is bonded to.", "Measured: volume 11.69 Å³/atom (293 K, diffraction)."], "notes_on_the_results": {"notes": ["DFT reaches this structure both by itself and after a learned potential has taken the relaxation's first steps. No distortion of lower symmetry was looked for, except any that an order of spins or orbitals brings, so the crystal may be unstable against one.", "The formation energy is relative to bcc Rb, hcp Zn, H₂ molecules, trigonal Se and O₂ molecules.", "The relaxed crystal is itself among the listed phases, one from the Materials Project, and the Materials Project or the COD lists a sample in its space group.", "No moments survive from a start with parallel spins.", "The band gap is indirect, from the zone-boundary point k = (0.5, 0, 0) to Γ. The least direct gap lies at Γ. Here k is in the reciprocal axes of the conventional cell."]}, "run_times": {"relaxation_and_ground_state": ["The learned potential PET-MAD, first guess at the structure, which DFT may not use (62 atoms): 18 s on 4 vCPUs (AMD EPYC).", "r²SCAN single point, 3 runs (62 atoms): from 16 s (12 k-points, spin-polarised) to 21 s (63 k-points) on 16 vCPUs (AMD EPYC), summing to 55 s.", "r²SCAN relaxation, 2 runs (62 atoms, 12 k-points): 20 s (7 steps) and 24 s (6 steps) on 16 vCPUs (AMD EPYC).", "r²SCAN single point with band energies, 2 runs (62 atoms, 12 k-points): 17 s (bands at 20 k-points) and 31 s (bands at 69 k-points) on 16 vCPUs (AMD EPYC).", "Together these used 40 vCPU-minutes."]}}